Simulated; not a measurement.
{"formula": "RbNpVO6", "space_group": "C2", "property": "effective masses", "method": {"name": "r²SCAN without spin–orbit coupling or phonons, as the bare bands' conductivity masses, averaged over each edge's carriers at 300 K", "program": "The DFT code and BoltzTraP2 26.3.1"}, "notes": ["A carrier's mass is the harmonic mean over directions.", "The distance to the next band is the least at one k-point, among the states within 0.1 eV of the edge.", "A density-of-states mass is that of one band with both spins which would hold as many carriers.", "The moments are held in their order, which a real crystal may have lost at 300 K. Another order, even of nearly the same energy, can halve or double a heavy mass.", "Values are capped at 50 mₑ. A heavier mass is only rough, and the interpolation's noise can make it far too light.", "In reality an actinide's 5f bands are much changed by spin–orbit coupling and by correlation, which are left out, so the figures for any edge that is made of them are only a rough guide.", "Coordinates of k are in the reciprocal axes of the conventional cell.", "The remaining notes are on the crystal's structure and ground state.", "A partly filled 5f shell has several states in r²SCAN, and a calculation can end in one that is up to 0.1 eV per atom above the lowest, with another gap and another ranking of the magnetic orders.", "The ground state's moments on neptunium are the spins alone, without the orbital moments that spin–orbit coupling brings. The real moments on neptunium, and their order, may be quite different, or they may vanish.", "r²SCAN puts the filled 5f levels of neptunium too high and the empty ones too low, so the real gap may be much wider than r²SCAN's, as it was by 1.5 to 2 eV in our tests of three dioxides.", "With spin–orbit coupling a gap in r²SCAN is usually too narrow, so it needn't be nearer the real one than the gap without.", "r²SCAN can choose the wrong magnetic order, or give one to a crystal that really has none."], "caution": "Some of these results are doubtful; see the notes after them.", "structure": {"cell": {"a": 5.052, "b": 11.036, "c": 6.096, "beta": 96.32}, "sites": [["Rb", "2a", 0, 0, 0], ["Np", "2b", 0, 0.702, 0.5], ["V", "2b", 0, 0.4206, 0.5], ["O", "4c", 0.141, 0.5238, 0.3417], ["O", "4c", 0.2486, 0.7028, 0.7307], ["O", "4c", 0.2466, 0.8402, 0.3501]], "relaxed_in": "r²SCAN", "starting_structure": "a calculated one from the Alexandria database"}, "values": {"electron_mass_mₑ": 5.5, "electron_masses_by_direction_mₑ": {"along a": 3.6, "along b": 3.8, "normal to the ab plane": "over 50"}, "electron_density_of_states_mass_mₑ": 4.9, "effective_density_of_conduction_states_at_300_K_per_cm3": 2.7e+20, "conduction_bottom_at": "Γ", "distance_to_the_next_conduction_band_of_its_spin_eV": 0.22, "distance_to_the_conduction_bottom_of_the_other_spin_eV": 0.41, "hole_mass_mₑ": "over 50", "hole_masses_by_direction_mₑ": {"at 3° from a": "over 50", "along b": "over 50", "at 3° from the normal to the ab plane": "over 50"}, "hole_density_of_states_mass_mₑ": 27, "effective_density_of_valence_states_at_300_K_per_cm3": 3.5e+21, "valence_top_at": "zone-boundary point k = (0, 1, 0)", "distance_to_the_next_valence_band_of_its_spin_eV": 1.14, "distance_to_the_valence_top_of_the_other_spin_eV": 0.88}, "ground_state": {"method": "r²SCAN", "program": "dft", "energy_above_hull_meV_per_atom": 5, "magnetic_order": "ferromagnetic", "kind_of_order_is_decided_in_this_method": false}, "notes_on_the_results": {"notes": ["Electrons, whose edge lies at Γ: 3.59 mₑ along a, 3.81 along b and 2000 normal to the ab plane, with a harmonic mean of 5.54. Their density-of-states mass, that of one band with both spins which would hold as many carriers as all their valleys do, is 4.90 mₑ. At the edge's own wavevector, the next band of its spin lies 0.37 eV higher. Among the states within 0.1 eV of the edge, that vertical distance falls to about 0.22 eV. The other spin's edge lies about 0.41 eV higher.", "The valence band comes within 0.02 eV of its top at Γ too.", "Holes, whose edge lies at the zone-boundary point k = (0, 1, 0): 330 mₑ at 3° from a, 800 along b and 980 at 3° from the normal to the ab plane, with a harmonic mean of 570. Their band comes within 0.02 eV of that edge at Γ, where the gap counts as direct. Their density-of-states mass, that of one band with both spins which would hold as many carriers as all their valleys do, is 26.7 mₑ. At the edge's own wavevector, the next band of its spin lies 1.14 eV lower. Among the states within 0.1 eV of the edge, that vertical distance is no smaller. The other spin's edge lies about 0.88 eV lower.", "The gap of these bands, 1.23 eV, is well under HSE06's, 3.61, so their edges may be other states than the real ones, or have other shapes.", "The remaining notes are on the crystal's structure and ground state.", "The magnetic order is undecided, since the lowest states are too close to rank with confidence.", "The gap depends on the order: in r²SCAN and on the same k-points, another state, with opposed spins and no net moment, has a gap that is 0.10 eV wider."], "on_the_method": {"known_error": "We have no test on magnets or on bands as narrow as its electrons' and holes', whose masses depend strongly on the functional, and whose real carriers often hop as small polarons."}}, "run_times": {"this_property": ["r²SCAN single point with band energies, 4 runs (9 atoms, 240 k-points, spin-polarised): from 29 s (bands at 109 k-points) to 83 s (bands at 320 k-points) on 16 vCPUs (Intel Xeon), summing to 3.7 min.", "BoltzTraP2, band interpolation and Boltzmann transport (9 atoms, 4 bands, 252 irreducible k-points): 5 s on 4 vCPUs (Intel Xeon).", "Together these used 60 vCPU-minutes."]}}